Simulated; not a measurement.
{"formula": "AlTaO4", "space_group": "C2/m", "property": "point defect", "of": {"defect": "Mg on Al's site"}, "method": {"name": "DD-RSH-CAM supercell at one k-point, with the atoms held where r²SCAN left them after a search in PBEsol, and corrected for its size", "program": "VASP 6.6.1, with our DFT code for the band gap and the permittivities, and pydefect 0.10.1 for the correction", "known_error": "Four deep acceptors' levels were 0.4 to 1.2 eV deeper than measured."}, "notes": ["Charges from +1 to −1 were calculated, in a supercell of 96 atoms whose images lie 9.9 Å apart. There, at one mean-value k-point, away from Γ, VASP relaxed eight defect structures with PBEsol, and then, with r²SCAN, the best at each charge that the defect held. A relaxation stops, often at its first step in the second functional, once it is predicted to gain under 4 meV more in the first or 8 meV in the second, and that gain is counted. One that runs out of steps may have up to 50 meV left. The size correction (after Kumagai and Oba) uses a static permittivity of 9.0 to 13.3 by axis.", "VASP then ran DD-RSH-CAM on three of the defect's structures and on the perfect cell, with the atoms held. Those are the states that were stable in r²SCAN or might become so, and the hybrid hasn't tested any other charge. The valence-band top is the perfect cell's highest level, moved by r²SCAN's step from its k-point to the true top, and the gap of 7.5 eV is DD-RSH-CAM's by our DFT code. These values leave out spin–orbit coupling, which hardly changes the ground state's gap. DD-RSH-CAM's share of exact exchange falls from 100% at short range to 27% at long range, which is the inverse of the crystal's electronic permittivity, and is half way between at 0.3 Å. Where a band edge is made of d levels whose shell isn't full, DD-RSH-CAM's gap can be far too wide: by 1 to 3 eV in the monoxides from MnO to NiO (Liu et al., 2020, J. Phys.: Condens. Matter 32, 015502). In our tests it is 0.7 eV too wide in TiO₂, whose shell is empty, and in LiCoO₂, whose cobalt has no moment, it is 6.5 eV where HSE06 gives 4.2.", "This Mg has no valence electron left to give once the defect's charge is −1, so at +1 the further holes are on the host's atoms, some of which may have formed a new bond. Only the nearest neighbours are listed, so longer bonds may be left out.", "The remaining notes are on the crystal's structure and ground state.", "A real form can lie above another if it is made at high pressure or temperature. DFT can also misrank two forms, as r²SCAN puts rutile above anatase, and hcp Co above bcc.", "In a wide-gap oxide of Ti, V, Nb, Ta, Mo or W, the gap in r²SCAN is typically 0 to 15% below the measured edge of absorption, by our tests."], "caution": "Some of these results are doubtful; see the notes after them.", "values": {"host_band_gap_eV": 7.47, "stable_charges": [1, 0, -1], "transition_levels": [{"charges": "+1/0", "above_valence_band_eV": 1.5, "below_conduction_band_eV": 5.97}, {"charges": "0/-1", "above_valence_band_eV": 2.05, "below_conduction_band_eV": 5.42}]}, "structure": {"cell": {"a": 12.131, "b": 3.779, "c": 6.457, "beta": 107.69}, "sites": [["Al", "4i", 0.2009, 0, 0.3208], ["Ta", "4i", 0.1057, 0, 0.7334], ["O", "4i", 0.0576, 0, 0.3646], ["O", "4i", 0.1413, 0, 0.026], ["O", "4i", 0.2623, 0, 0.642], ["O", "4i", 0.3585, 0, 0.2974]], "relaxed_in": "r²SCAN", "starting_structure": "a measured one from the Crystallography Open Database"}, "ground_state": {"method": "r²SCAN", "program": "our DFT code", "energy_above_hull_meV_per_atom": 7, "magnetic_order": "none"}, "notes_on_the_results": {"notes": ["As the Fermi level rises through the gap, the defect's charge goes from +1 to 0, then −1. (+1/0) lies 1.50 eV above the valence-band top and 5.97 eV below the conduction-band bottom. (0/−1) lies 2.05 eV above the valence-band top and 5.42 eV below the conduction-band bottom.", "Counting from the valence-band top, the study from r²SCAN's energies, in HSE06's gap of 5.7 eV, has (+1/0) unsettled at 0.10 eV; (0/−1) at 1.23 eV. That puts (0/−1) 4.51 eV below HSE06's conduction-band bottom. That study's energy at a charge of 0 isn't plain r²SCAN's, whose self-interaction tends to spread a carrier. The trapped hole's energy is taken from its orbital, as calculated in the same structure without that carrier.", "At a charge of −1, it has 6 O at 1.90 to 2.12 Å, where Al had 6 O at 1.82 to 1.98 Å. At a charge of 0, with one unpaired electron and 78% of the atoms' spin on one O, it has 5 O at 1.85 to 2.09 Å, where Al had 6 O at 1.82 to 1.98 Å (of which 1 O is now 2.34 Å away). At a charge of +1, it has 6 O at 1.96 to 2.07 Å, where Al had 6 O at 1.82 to 1.98 Å, and one O atom has moved 0.9 Å off its site.", "At a charge of +1, DD-RSH-CAM leaves a force of 1.7 eV/Å, net of any in the perfect cell, on an atom, so that state might gain up to some tenths of an eV by relaxing. With self-interaction taken out, the study in r²SCAN traps a hole 1.23 eV from the valence-band top, at a charge of 0. Methods can differ by half an eV or more on such a carrier, even on one structure.", "In the study in r²SCAN, the last hole at a charge of +1 is bound hardly more deeply, if at all, than one that traps itself in the perfect crystal, which gains 0.71 eV with its self-interaction avoided. So it may belong or pass to the host, and that charge may not be stable.", "The remaining notes are on the crystal's structure and ground state.", "The crystal lies 7 meV per atom above another structure of this formula, a measured one (COD 9004254) in space group Pbcn."]}, "run_times": {"this_property": ["Our DFT code, r²SCAN DFPT permittivity and Born charges with their ground state (12 atoms, 72 k-points, further k-points of its own for the field's response): 6 s on 16 vCPUs (AMD EPYC).", "Our DFT code, RPA@r²SCAN dielectric matrix at one q-point with its ground state (12 atoms, 6 k-points, 1,265 empty bands, 150 eV screening cutoff): 18 s on 16 vCPUs (AMD EPYC).", "Our DFT code, DD-RSH-CAM single point (12 atoms, 36 k-points): 22 s on 16 vCPUs (AMD EPYC).", "Our DFT code, DD-RSH-CAM's screened stand-in single point with band energies (12 atoms, 36 k-points, bands at 7 k-points): 50 s on 16 vCPUs (AMD EPYC).", "Our DFT code, r²SCAN single point (12 atoms, 72 k-points): 5 s on 4 vCPUs (Intel Xeon Platinum 8375C).", "Our DFT code, HSE06 single point with band energies (12 atoms, 36 k-points, bands at 7 k-points): 35 s on 16 vCPUs (AMD EPYC).", "Our DFT code, r²SCAN single point with band energies (12 atoms, 128 k-points, bands at 4 k-points): 8 s on 4 vCPUs (AMD EPYC).", "Our DFT code, r²SCAN DFPT Γ-point phonons, permittivity and Born charges with their ground state (12 atoms, 72 k-points, further k-points of its own for the field's response): 15 s on 16 vCPUs (AMD EPYC).", "pydefect, finite-size charge corrections, 17 runs: 2 to 4 s each on 4 vCPUs (AMD EPYC), summing to 52 s.", "Its runs, timed or not, include those on the perfect crystal, and the semilocal search for the defect's structures."]}}